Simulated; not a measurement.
{"formula": "Al7BN8", "space_group": "Cm", "property": "piezoelectric response", "method": {"name": "r²SCAN, from the Berry phases and stresses of strained cells, the Born charges and the vibrations at Γ, at 0 K", "program": "dft", "known_error": "In our tests of r²SCAN on three crystals like wurtzite, d₃₃ was 2 to 20% from the measured one, and a soft crystal's coefficients, or those whose electrons' and atoms' parts largely cancel, can be much further off."}, "notes": ["The coefficients are the independent ones of one domain, in Voigt's notation, with x along a and y in the plane of a and b. e is for a held strain, and d for a free crystal.", "The remaining notes are on the crystal's structure and ground state.", "The gap in r²SCAN is typically 20 to 30% too narrow, by our tests."], "values": {"largest_longitudinal_e_C_per_m2": 1.39, "largest_longitudinal_d_pC_per_N": 4.2, "largest_shear_d_pC_per_N": 5.5, "size_of_hydrostatic_d_pC_per_N": 0.9, "largest_longitudinal_g_mV_m_per_N": 46.0, "largest_thickness_coupling_k2_percent": 5.2, "largest_shear_thickness_coupling_k2_percent": 5.2, "largest_clamped_film_e31f_C_per_m2": 0.89, "largest_harvesting_figure_GPa": 8.8, "e_C_per_m2": {"e11": -1.39, "e12": 0.44, "e13": 0.49, "e15": 0.02, "e24": 0.39, "e26": 0.05, "e31": 0.04, "e32": 0.41, "e33": -0.36, "e35": 0.09}, "d_pC_per_N": {"d11": -4.2, "d12": 1.5, "d13": 1.8, "d15": 0.2, "d24": 2.8, "d26": 0.2, "d31": 0.1, "d32": 1.4, "d33": -1.3, "d35": 0.5}, "elastic_constants_GPa": {"C11": 415, "C12": 110, "C13": 114, "C22": 422, "C23": 141, "C33": 429, "C44": 140, "C55": 129, "C66": 128, "C15": 1.9, "C25": 9.6, "C35": -5.5, "C46": 9.5}}, "structure": {"cell": {"a": 9.765, "b": 6.091, "c": 7.182, "beta": 132.7}, "sites": [["Al", "2a", 0, 0, 0], ["Al", "2a", 0.0951, 0, 0.6771], ["Al", "2a", 0.5158, 0, 0.004], ["Al", "4b", 0.2637, 0.2519, 0.5113], ["Al", "4b", 0.3422, 0.2446, 0.1726], ["B", "2a", 0.5887, 0, 0.6741], ["N", "2a", 0.3235, 0, 0.0039], ["N", "2a", 0.4203, 0, 0.6709], ["N", "2a", 0.7938, 0, 0.9766], ["N", "2a", 0.9055, 0, 0.6749], ["N", "4b", 0.0727, 0.2707, 0.5221], ["N", "4b", 0.1504, 0.2458, 0.1743]], "relaxed_in": "r²SCAN", "starting_structure": "an ordered model of a disordered alloy, made by putting other elements into a structure from the Materials Project or the Crystallography Open Database and relaxing it with the learned potential PET-OMat"}, "ground_state": {"method": "r²SCAN", "program": "dft", "energy_above_hull_meV_per_atom": 136, "magnetic_order": "none"}, "notes_on_the_results": {"notes": ["The longitudinal e is largest in size along a, at −1.39 C/m². Of that, +0.45 comes from the electrons with the atoms held, and −1.84 from the atoms' shifts.", "A plate's most nearly longitudinal thickness vibration has a coupling k² of up to 5.2%, with the plate's normal along a. Along it, the static permittivity with the cell held is 9.6, and the stiffness against stretching is 415 GPa. A shear thickness vibration's k² is up to 5.2%, with the normal along (x, y, z) = (−0.77, 0.00, 0.63). Its motion is along (x, y, z) = (0.63, 0.00, 0.78), with an e of 0.84 C/m² in size and a stiffness at zero field of 155 GPa. The static permittivity along that normal is 9.5.", "In a film that its substrate holds in the plane, the transverse coefficient e₃₁,f, which is the charge on its faces for a stretch in the plane, is up to 0.89 C/m² in size, with the film's normal along (x, y, z) = (−1.00, 0.00, 0.06). With that normal, e₃₁,f is −0.89 C/m² for a stretch along (x, y, z) = (0.06, 0.00, 1.00), against −0.78 for one across that. Of the −0.89, +0.39 comes from the electrons with the atoms held, and −1.28 from the atoms' shifts. The harvesting figure e₃₁,f²/ε is up to 8.8 GPa, with the normal along (x, y, z) = (−1.00, 0.00, 0.05), where the film's relative permittivity is 10.1.", "In size, the largest longitudinal d is 4.2 pC/N, along a. The largest voltage coefficient g of a plate with electrodes on its faces, which is d over the free crystal's permittivity, both along its normal, is 46.0 mV m/N, along a. The largest shear coefficient of any cut is 5.5 pC/N in size, with the field along (x, y, z) = (−0.79, 0.00, 0.62), and the shear in a plane that contains the field. The hydrostatic coefficient, which is the polarisation that an equal pressure on all sides gives, is 0.9 pC/N in size."]}, "run_times": {"this_property": ["r²SCAN DFPT Γ-point phonons, permittivity and Born charges with their ground state (16 atoms, 4×4×4 k-mesh, 4×4×4 k-mesh for the density and further k-points of its own for the field's response): 24 s on 16 vCPUs (AMD EPYC).", "r²SCAN single point with Berry-phase polarisation, 8 runs (16 atoms, 5×5×5 k-mesh): 21 to 30 s each on 4 vCPUs, summing to 3.4 min.", "r²SCAN single point with Berry-phase polarisation (16 atoms, 5×5×5 k-mesh): 12 s on 16 vCPUs (AMD EPYC).", "Together these used 23 vCPU-minutes."]}}